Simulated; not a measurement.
{"material": "amorphous Sb₄₆Te₅₄", "nominal_atomic_percent": {"Sb": 46.0, "Te": 54.0}, "how_its_cells_were_made": "A learned potential (a NEP) cooled 6 melts of about 100 atoms (starting temperature 1200 K) at 0.7 to 6.3 K/ps, under 0.3 GPa, and another, PET-MAD, annealed them. VASP, in r²SCAN+rVV10 without spin, then relaxed each glass's atoms and volume at 0 K. The melts were cooled under a load, which was chosen to bring six trial glasses near their measured densities. So fast a quench leaves more disorder than a real glass has, and the composition may really crystallise or unmix.", "cells": 6, "density": {"method": "The volume that VASP's r²SCAN+rVV10 gave after the learned potential's quench.", "known_error": "It was about 4% under the measured density in 32 chalcogenide glasses and films.", "g_per_cm3": 5.89}, "thermal_conductivity": {"method": "Calculated by the harmonic theory of Allen and Feldman, in r²SCAN+rVV10 without spin, by our plane-wave PAW DFT code. That relaxed each cell's atoms again at its volume, to 0.003 eV/Å, and found its force constants by perturbation theory, at 300 eV and Γ. They were interpolated to 4×4×4 wavevectors, with the long-ranged forces of the Born charges. Those forces are left out in cells 2, 3, 5 and 6, and the levels there are smeared by 0.05 eV. A mode's diffusivity sums its couplings to the others by the heat flux, and we gave that sum's delta function a Gaussian's standard deviation of 0.26 to 0.27 meV, which is four spacings of the lower half of the modes. The modes have Bose–Einstein statistics, and the structure is frozen at every temperature. Anharmonicity, the long free paths of sound waves, any electrons' heat and a film's interfaces are left out.", "known_error": "It usually reads low, and it failed its check on changes. For about 35 chalcogenide glasses and films at room temperature, it gave a median of about 0.75 of the measured value, and 0.6 to 1.15 for eight in ten. Most bulk selenides read about 0.7, as did Ge₂Sb₂Te₅, the best-measured film, while one laboratory's films and two Te-rich glasses mostly read high. It followed the changes among bulk Ge–Ga–Se glasses, but among like tellurides it did worse than assuming none. Other temperatures are unchecked, and many such glasses soften or crystallise below 600 K.", "numerical_tests": "In tests on about ten chalcogenide cells, another k-point moved the value at 300 K by up to 4%, and the recommended 500 eV by about 1% at most. Leaving out the Born charges' forces lowered it by 2 to 6%. VASP's force constants, with our own sum, gave 7% more in one cell. Twice the atoms moved GeSe₂'s by −1 ± 3%.", "cautions": ["Some of these results are doubtful; see the notes after them."], "at_300_k_w_per_m_k": 0.161, "its_standard_error_over_the_cells": 0.006, "by_cell_at_300_k_w_per_m_k": {"1": 0.17, "2": 0.184, "3": 0.159, "4": 0.162, "5": 0.138, "6": 0.153}, "thermal_diffusivity_at_300_k_mm2_per_s": 0.14, "by_temperature_w_per_m_k": {"100 K": 0.15, "150 K": 0.157, "200 K": 0.159, "250 K": 0.16, "300 K": 0.161, "400 K": 0.162, "500 K": 0.162, "600 K": 0.162}, "notes_on_the_results": {"cautions": ["In cells 2 and 6, some interpolated modes away from Γ are imaginary, and are left out.", "Cell 6: Its response to a field was very uneven, or off by over 10% by the program's estimate, so it was run again without the field."]}}, "minimum_thermal_conductivity": {"method": "Cahill and Pohl's formula, for comparison, with the speeds of sound from Voigt's averages of VASP's r²SCAN+rVV10 elastic constants. For those a learned potential proposed how the ions follow a strain.", "known_error": "It reads high. For about 35 chalcogenides, the value at 300 K was a median 1.3 times the measured one, and 1.1 to 2.1 for eight in ten. Such cells' Young's moduli average about 14% under the measured ones, so the speeds are probably a little low.", "longitudinal_and_transverse_speeds_km_per_s": [2.21, 1.15], "at_300_k_w_per_m_k": 0.23, "at_high_temperature_w_per_m_k": 0.23}, "thermodynamics": {"method": "Our harmonic sums over the same r²SCAN+rVV10 modes of our DFT code, at constant volume.", "known_error": "They weren't checked against measurements. They leave out anharmonicity, expansion, the glass transition and the configurational entropy.", "heat_capacity_j_per_g_k": {"100 K": 0.17, "150 K": 0.185, "200 K": 0.191, "250 K": 0.194, "300 K": 0.196, "400 K": 0.197, "500 K": 0.198, "600 K": 0.199}, "vibrational_entropy_at_300_k_j_per_k_and_mole_of_atoms": 50.6, "zero_point_energy_mev_per_atom": 16.8}, "vibrations": {"method": "Our sums over the same harmonic r²SCAN+rVV10 modes and Allen–Feldman diffusivities of our DFT code, with the cells pooled. A participation ratio is 1 where all atoms share a mode's energy equally.", "known_error": "They weren't checked against measurements. In four cells of various glasses, VASP's wavenumbers agreed within about 5 cm⁻¹ (root mean square). So small a cell describes the lowest band poorly, and overstates a localised mode's participation ratio.", "columns": ["per cent of the modes", "their mean diffusivity in mm²/s", "per cent of the conductivity at 300 K", "their mean participation ratio at Γ", "per cent of the infrared intensity at Γ, by the Born charges of cells 1 and 4"], "by_wavenumber_per_cm": {"0 to 20": [3.8, 0.517, 14.2, 0.42, 1.8], "20 to 40": [13.4, 0.272, 26.5, 0.52, 6.4], "40 to 60": [17.1, 0.186, 23.1, 0.51, 9.3], "60 to 80": [15.5, 0.137, 15.4, 0.46, 13.0], "80 to 100": [9.6, 0.084, 5.8, 0.28, 15.0], "100 to 120": [7.8, 0.067, 3.7, 0.19, 18.3], "120 to 140": [9.7, 0.063, 4.3, 0.25, 20.7], "140 to 160": [14.5, 0.054, 5.5, 0.28, 10.3], "160 to 180": [8.5, 0.024, 1.4, 0.16, 5.2], "180 to 200": [0.3, 0.003, 0.0, 0.03, 0.1]}}, "notes_on_the_results": {"remarks": ["4 of the 6 melts showed Bragg peaks at first, and ended amorphous only when cooled again, faster."]}, "run_times": ["r²SCAN+rVV10 relaxation, perturbation theory with a field and Allen–Feldman sums in our DFT code, 3 runs (100 atoms): 3,270 to 3,635 s each on 16 vCPUs (AMD EPYC).", "r²SCAN+rVV10 relaxation, perturbation theory and Allen–Feldman sums in our DFT code, 4 runs (100 atoms): 2,922 to 3,406 s each on 16 vCPUs (AMD EPYC)."]}